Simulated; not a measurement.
{"formula": "CaCO3", "space_group": "P2_1", "property": "lattice thermal conductivity", "of": {"temperature_K": 300}, "method": {"name": "harmonic phonons by finite displacements in r²SCAN", "program": "Our DFT code for the forces and phonopy 4.13 for the interpolation, with our own scripts for the force constants and sums", "known_error": "In our tests of r²SCAN, 11 of 136 crystals with a measured structure had an imaginary mode, and in 7 crystals whose lowest mode was at 20i to 73i cm⁻¹, VASP's lay within 9 cm⁻¹ of it."}, "notes": ["Wavevectors q are in the reciprocal axes of the conventional cell.", "The remaining notes are on the crystal's structure and ground state.", "The gap in r²SCAN is typically 20 to 30% too narrow, by our tests."], "structure": {"cell": {"a": 3.941, "b": 4.959, "c": 6.351, "beta": 106.95}, "sites": [["Ca", "2a", 0.1787, 0, 0.2692], ["C", "2a", 0.24, 0.0162, 0.7542], ["O", "2a", 0.0635, 0.0739, 0.8885], ["O", "2a", 0.3273, 0.7726, 0.7289], ["O", "2a", 0.3084, 0.2076, 0.6337]], "relaxed_in": "r²SCAN", "starting_structure": "a calculated one from the Alexandria database"}, "values": {"conductivity_W_per_m_K": null}, "ground_state": {"method": "r²SCAN", "program": "our DFT code", "energy_above_hull_meV_per_atom": 15, "magnetic_order": "none"}, "notes_on_the_results": {"notes": ["No conductivity was calculated, since the Boltzmann equation needs every phonon to be real.", "There are imaginary modes at 3 of the 10 wavevectors that were calculated. The lowest calculated mode is 49i cm⁻¹ at q = (1/2, 1/2, 0). It has 62% of its kinetic energy on O and 35% on Ca. O moves furthest. So the crystal would distort at 0 K, unless zero-point motion prevents it. Heat can make such a structure stable, which harmonic phonons can't show.", "The remaining notes are on the crystal's structure and ground state.", "The crystal lies 15 meV per atom above another structure of this formula, a measured one (COD 9000965) in space group R-3c."]}, "run_times": {"this_property": ["Our DFT code, r²SCAN single point, 136 runs: from 6 s (10 atoms, 128 k-points) to 17 s (20 atoms, 4×4×4 k-mesh) on 4 vCPUs (AMD EPYC), summing to 26 min.", "Our DFT code, r²SCAN single point, 60 runs (40 atoms, 32 k-points): 7 to 56 s each on 16 vCPUs, summing to 10 min.", "Our DFT code, r²SCAN DFPT permittivity and Born charges with their ground state (10 atoms, 72 k-points, further k-points of its own for the field's response): 5 s on 16 vCPUs (AMD EPYC).", "phonopy, phonon spectrum and thermal properties from given force constants (10 atoms): 4 s on 4 vCPUs (AMD EPYC).", "phonopy, phonon density of states from given force constants (10 atoms): 3 s on 4 vCPUs (AMD EPYC).", "Together these used 4.5 vCPU-hours."]}}